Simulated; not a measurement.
{"material": "amorphous BNbO₄ on Si", "family": "amorphous insulators on silicon, germanium and other cubic channels", "design": {"channel": "Si", "host": "B", "guest": "Nb", "share": 0.5, "nitrogen": 0}, "what": "one periodic stack of amorphous BNbO₄ and Si(001), with two interfaces", "formula": "Nb20B20O96Si88", "method": "A stack is periodic, with two abrupt interfaces on Si(001), and has no native oxide, interlayer, hydrogen or fixed charge. The insulator has just enough extra anions to take the electrons of the faces' cut bonds. The insulator was melted and quenched between the faces by the learned potential PET-MAD, with every mass set to 25 u, under restraints that keep the channel whole, its back bonds free of anions, the anions apart and the film unpolarised. Then r²SCAN relaxed it for up to about eight steps at one k-point, with the channel's inner planes held, and lined up the two sides by the potentials at their atoms. The insulator's edges are medians over 6 cells of the glass alone, which PET-MAD quenched and r²SCAN relaxed. They are from PBE0 with 1/ε∞ of exact exchange, in one snapshot of PET-MAD's zero-point and 300 K vibrations. The channel's edges are HSE06's at r²SCAN's lattice, with the valence edge raised as spin–orbit coupling raises r²SCAN's. The code is our DFT code, but for the channel's lattice and spin–orbit shift and the glass's ε∞, which are VASP's.", "check_against_measurements": {"summary": "This method failed its check, against internal photoemission from one group on 12 channels and photoemission from seven groups on silicon. Between channels, a change in the insulator's conduction edge over the channel's valence edge was 0.68 eV off (root mean square), where 0.5 was allowed and predicting no change gives 0.70. A change of insulator was 0.69 eV off for electrons, against 0.64, and 0.87 for holes, against 0.92. Without silica, both were about twice as far off as predicting no change. Against internal photoemission, the conduction edges of insulators other than silica lay 0.5 eV too low on silicon, on average, and 0.5 eV too high on germanium. Barriers for holes were 0.7 eV too high on average, and Al₂O₃'s and HfO₂'s on silicon 0.9 to 2.3 eV too high. Nine of the alloy channels weren't compared, SiGe among them. The channel's gap, which the barrier for electrons subtracts, is unchecked, as are the density, the permittivity and the bonds.", "properties": {}}, "caveats": ["The potential feels no long-range field, and it sets where the ions near the interface end up, and so the interface's dipole. Melting eight pairs again in r²SCAN moved their mean barriers by up to 0.7 eV, and the standard errors leave that out.", "A stack has a gap if r²SCAN gives it over 0.3 eV at its one k-point. The others are averaged in, and the mean is unsound if they are the majority.", "By our own rule, a cell is partly crystallised if its cations' strongest Bragg peak is over half a perfect crystal's. Glassy ones have 0.15 to 0.4 of it, and some lie between.", "The hybrid's gaps of these glasses can miss those of real films by about 2 eV either way. Silica's is 9.9 eV against a measured 8.9 (Afanas'ev and Stesmans, 2000)."], "this_stack": {"electron_barrier_ev": 0.65, "hole_barrier_ev": 4.25, "r2scan_gap_at_one_k_point_ev": 0.749}, "mean_of_all_stacks": {"electron_barrier_ev": 0.544, "hole_barrier_ev": 4.355, "percent_with_a_gap": 50.0}, "partly_crystallised": false, "strongest_bragg_peak_of_the_cations": 0.298, "mean_atom_of_the_channel_faces": {"bonds_to_insulator_anions": 2.0, "bonds_to_insulator_cations": 0.0, "bonds_along_the_face": 0.0, "share_with_under_four_bonds": 0.0}, "largest_force_left_ev_angstrom": 0.162, "quench_ps": 14.4, "structure_from_learned_potential": {"lattice_angstrom": [[10.88, 0.0, 0.0], [0.0, 10.88, 0.0], [0.0, 0.0, 33.282]], "sites_fractional": [["Si", 0.0067, 0.0094, 0.4122], ["Si", 0.3021, 0.2987, 0.4096], ["Si", 0.9967, 0.4781, 0.4047], ["Si", 0.2498, 0.7687, 0.4087], ["Si", 0.4683, 0.9647, 0.4075], ["Si", 0.779, 0.2805, 0.4081], ["Si", 0.5023, 0.5041, 0.3999], ["Si", 0.7051, 0.7086, 0.4118], ["Si", 0.1394, 0.3718, 0.3662], ["Si", 0.38, 0.1296, 0.3708], ["Si", 0.1172, 0.8802, 0.3676], ["Si", 0.3648, 0.6304, 0.3665], ["Si", 0.6322, 0.3741, 0.3651], ["Si", 0.8733, 0.1231, 0.3701], ["Si", 0.6187, 0.8633, 0.3692], ["Si", 0.8719, 0.6248, 0.371], ["Si", 0.0024, 0.2463, 0.3279], ["Si", 0.2497, 0.0055, 0.3284], ["Si", 0.9951, 0.7501, 0.3282], ["Si", 0.2501, 0.502, 0.3251], ["Si", 0.5025, 0.2473, 0.327], ["Si", 0.747, 0.9963, 0.3293], ["Si", 0.496, 0.7483, 0.3259], ["Si", 0.7547, 0.5033, 0.3262], ["Si", 0.125, 0.125, 0.286], ["Si", 0.375, 0.375, 0.286], ["Si", 0.125, 0.625, 0.286], ["Si", 0.375, 0.875, 0.286], ["Si", 0.625, 0.125, 0.286], ["Si", 0.875, 0.375, 0.286], ["Si", 0.625, 0.625, 0.286], ["Si", 0.875, 0.875, 0.286], ["Si", 0.0, 0.0, 0.2452], ["Si", 0.25, 0.25, 0.2452], ["Si", 0.0, 0.5, 0.2452], ["Si", 0.25, 0.75, 0.2452], ["Si", 0.5, 0.0, 0.2452], ["Si", 0.75, 0.25, 0.2452], ["Si", 0.5, 0.5, 0.2452], ["Si", 0.75, 0.75, 0.2452], ["Si", 0.125, 0.375, 0.2043], ["Si", 0.375, 0.125, 0.2043], ["Si", 0.125, 0.875, 0.2043], ["Si", 0.375, 0.625, 0.2043], ["Si", 0.625, 0.375, 0.2043], ["Si", 0.875, 0.125, 0.2043], ["Si", 0.625, 0.875, 0.2043], ["Si", 0.875, 0.625, 0.2043], ["Si", 0.0, 0.25, 0.1634], ["Si", 0.25, 0.0, 0.1634], ["Si", 0.0, 0.75, 0.1634], ["Si", 0.25, 0.5, 0.1634], ["Si", 0.5, 0.25, 0.1634], ["Si", 0.75, 0.0, 0.1634], ["Si", 0.5, 0.75, 0.1634], ["Si", 0.75, 0.5, 0.1634], ["Si", 0.125, 0.125, 0.1226], ["Si", 0.375, 0.375, 0.1226], ["Si", 0.125, 0.625, 0.1226], ["Si", 0.375, 0.875, 0.1226], ["Si", 0.625, 0.125, 0.1226], ["Si", 0.875, 0.375, 0.1226], ["Si", 0.625, 0.625, 0.1226], ["Si", 0.875, 0.875, 0.1226], ["Si", 0.0006, 1.0, 0.0829], ["Si", 0.2477, 0.2552, 0.0828], ["Si", 0.0, 0.4998, 0.0811], ["Si", 0.252, 0.7494, 0.081], ["Si", 0.4975, 0.0015, 0.0804], ["Si", 0.748, 0.2511, 0.0796], ["Si", 0.5086, 0.4898, 0.0813], ["Si", 0.7481, 0.7494, 0.0826], ["Si", 0.1248, 0.3754, 0.0401], ["Si", 0.3721, 0.1357, 0.0416], ["Si", 0.1211, 0.8743, 0.0412], ["Si", 0.3845, 0.6193, 0.0438], ["Si", 0.6258, 0.3676, 0.0334], ["Si", 0.8827, 0.1288, 0.042], ["Si", 0.6221, 0.87, 0.041], ["Si", 0.8679, 0.6197, 0.0416], ["Si", 0.0252, 0.229, 0.9979], ["Si", 0.2294, 0.0245, 0.0048], ["Si", 0.9615, 0.7756, 0.0045], ["Si", 0.2667, 0.4928, 0.0026], ["Si", 0.4593, 0.2752, 0.9925], ["Si", 0.7669, 0.9872, 0.0062], ["Si", 0.535, 0.7069, 0.0019], ["Si", 0.7479, 0.5066, 0.9939], ["O", 0.347, 0.0279, 0.8997], ["O", 0.4394, 0.0087, 0.5179], ["O", 0.6898, 0.2659, 0.6306], ["O", 0.5451, 0.0973, 0.6265], ["B", 0.6598, 0.1466, 0.6247], ["O", 0.1002, 0.2817, 0.5771], ["Nb", 0.0032, 0.3131, 0.532], ["O", 0.973, 0.2946, 0.9591], ["O", 0.0285, 0.7806, 0.8762], ["O", 0.7903, 0.2664, 0.9209], ["B", 0.081, 0.1038, 0.7676], ["O", 0.4786, 0.3379, 0.7786], ["O", 0.6813, 0.5505, 0.7993], ["O", 0.4071, 0.4028, 0.4217], ["B", 0.7705, 0.2943, 0.8194], ["Nb", 0.4012, 0.8761, 0.9293], ["Nb", 0.1787, 0.1503, 0.6116], ["O", 0.6817, 0.7622, 0.815], ["Nb", 0.2492, 0.1548, 0.6978], ["O", 0.4051, 0.4812, 0.6874], ["O", 0.8648, 0.8825, 0.9912], ["O", 0.4702, 0.22, 0.9465], ["B", 0.9173, 0.9104, 0.6945], ["O", 0.7341, 0.4326, 0.6721], ["O", 0.3006, 0.1436, 0.8293], ["B", 0.4844, 0.5182, 0.6579], ["O", 0.3836, 0.8631, 0.7666], ["B", 0.0426, 0.4504, 0.8769], ["O", 0.6999, 0.0798, 0.8965], ["O", 0.8905, 0.3774, 0.4152], ["O", 0.601, 0.6006, 0.4233], ["O", 0.5043, 0.6425, 0.6501], ["B", 0.8846, 0.3555, 0.9326], ["O", 0.6374, 0.3776, 0.5276], ["O", 0.8217, 0.4578, 0.9552], ["O", 0.0703, 0.9918, 0.786], ["O", 0.5126, 0.8662, 0.5853], ["O", 0.8393, 0.6979, 0.7591], ["O", 0.5038, 0.9412, 0.8319], ["O", 0.2536, 0.6573, 0.8187], ["O", 0.8453, 0.2508, 0.5369], ["B", 0.7344, 0.4162, 0.7129], ["Nb", 0.5965, 0.0793, 0.8188], ["O", 0.3549, 0.6871, 0.7012], ["O", 0.5201, 0.9981, 0.4514], ["Nb", 0.3945, 0.7953, 0.8266], ["O", 0.5303, 0.1823, 0.4868], ["O", 0.2307, 0.803, 0.9227], ["O", 0.2778, 0.361, 0.801], ["O", 0.9273, 0.8391, 0.8205], ["B", 0.7607, 0.1926, 0.8911], ["O", 0.5624, 0.9492, 0.9302], ["B", 0.6287, 0.4735, 0.5472], ["O", 0.6301, 0.3611, 0.7286], ["O", 0.9519, 0.3942, 0.8962], ["O", 0.5448, 0.4294, 0.6363], ["O", 0.4585, 0.7483, 0.9627], ["Nb", 0.8431, 0.8692, 0.4919], ["Nb", 0.1685, 0.2325, 0.8386], ["O", 0.0244, 0.0625, 0.6013], ["O", 0.7459, 0.005, 0.8063], ["O", 0.7613, 0.068, 0.619], ["O", 0.3916, 0.0615, 0.7023], ["O", 0.2379, 0.8851, 0.8369], ["Nb", 0.0922, 0.6283, 0.49], ["B", 0.4916, 0.0632, 0.4851], ["B", 0.449, 0.7271, 0.6767], ["B", 0.9479, 0.7382, 0.8463], ["O", 0.7536, 0.7751, 0.4528], ["O", 0.1809, 0.7275, 0.4494], ["O", 0.8888, 0.9296, 0.5495], ["B", 0.5957, 0.3256, 0.7658], ["O", 0.943, 0.8945, 0.6577], ["O", 0.4931, 0.6607, 0.8077], ["O", 0.6413, 0.6129, 0.9849], ["O", 0.7716, 0.2105, 0.85], ["O", 0.3631, 0.3896, 0.9853], ["B", 0.3431, 0.5655, 0.7109], ["O", 0.0387, 0.5513, 0.7742], ["O", 0.0718, 0.2077, 0.7896], ["O", 0.4229, 0.7747, 0.8804], ["O", 0.1099, 0.1075, 0.4291], ["O", 0.7705, 0.8042, 0.608], ["O", 0.1996, 0.0395, 0.654], ["B", 0.6189, 0.6536, 0.8079], ["Nb", 0.8849, 0.9632, 0.603], ["Nb", 0.4821, 0.9387, 0.7314], ["O", 0.9078, 0.6259, 0.8385], ["O", 0.6223, 0.5732, 0.5677], ["O", 0.3183, 0.1088, 0.5818], ["Nb", 0.0797, 0.9342, 0.8399], ["O", 0.8267, 0.4571, 0.7358], ["Nb", 0.7776, 0.8493, 0.777], ["O", 0.3581, 0.8684, 0.4178], ["O", 0.4891, 0.8425, 0.6805], ["O", 0.7135, 0.0573, 0.967], ["O", 0.943, 0.9422, 0.4509], ["Nb", 0.4804, 0.0377, 0.5741], ["O", 0.9627, 0.7464, 0.5032], ["O", 0.6448, 0.8754, 0.7414], ["O", 0.2765, 0.5311, 0.7434], ["O", 0.3226, 0.959, 0.9738], ["O", 0.0731, 0.0889, 0.863], ["O", 0.1086, 0.1073, 0.7273], ["O", 0.9997, 0.4752, 0.5203], ["O", 0.2076, 0.5763, 0.9665], ["O", 0.5316, 0.0791, 0.7671], ["Nb", 0.6433, 0.7544, 0.5773], ["O", 0.7542, 0.0336, 0.4945], ["Nb", 0.1922, 0.5232, 0.7942], ["O", 0.1289, 0.1226, 0.9859], ["B", 0.6528, 0.3745, 0.6469], ["O", 0.7411, 0.2499, 0.4539], ["O", 0.2207, 0.2657, 0.6532], ["O", 0.994, 0.7169, 0.9606], ["Nb", 0.125, 0.6765, 0.9276], ["O", 0.6147, 0.1235, 0.5556], ["O", 0.0959, 0.4117, 0.8403], ["O", 0.3104, 0.2662, 0.7378], ["O", 0.2442, 0.2594, 0.4534], ["O", 0.8887, 0.9283, 0.7303], ["B", 0.6587, 0.0281, 0.9315], ["B", 0.1396, 0.1919, 0.4577], ["O", 0.2534, 0.2836, 0.8904], ["Nb", 0.6983, 0.1902, 0.5057], ["O", 0.0672, 0.5126, 0.4455], ["B", 0.3582, 0.3199, 0.7711], ["O", 0.0665, 0.2131, 0.4902], ["O", 0.2099, 0.6149, 0.5238], ["O", 0.6749, 0.2648, 0.7925], ["O", 0.1066, 0.5511, 0.8909], ["Nb", 0.3939, 0.1863, 0.8944], ["O", 0.6975, 0.796, 0.5292], ["Nb", 0.8603, 0.5399, 0.7858], ["O", 0.5209, 0.2, 0.8572], ["O", 0.8502, 0.384, 0.8138]]}, "structure_after_r2scan": {"lattice_angstrom": [[10.88, 0.0, 0.0], [0.0, 10.88, 0.0], [0.0, 0.0, 33.282]], "sites_fractional": [["Si", 0.0065, 0.0147, 0.411], ["Si", 0.3018, 0.3, 0.4093], ["Si", 0.9956, 0.4778, 0.4043], ["Si", 0.2484, 0.7689, 0.4072], ["Si", 0.4657, 0.965, 0.4082], ["Si", 0.7778, 0.283, 0.4069], ["Si", 0.5012, 0.5051, 0.3995], ["Si", 0.7025, 0.7081, 0.4098], ["Si", 0.1388, 0.373, 0.3662], ["Si", 0.3802, 0.1306, 0.3713], ["Si", 0.116, 0.8821, 0.3674], ["Si", 0.3635, 0.6304, 0.3662], ["Si", 0.6307, 0.3757, 0.3647], ["Si", 0.8713, 0.125, 0.3696], ["Si", 0.6164, 0.8655, 0.3693], ["Si", 0.8717, 0.6252, 0.3711], ["Si", 0.0026, 0.2471, 0.3276], ["Si", 0.2503, 0.0063, 0.3282], ["Si", 0.9948, 0.7504, 0.328], ["Si", 0.2499, 0.5016, 0.3248], ["Si", 0.5023, 0.2471, 0.3268], ["Si", 0.7466, 0.996, 0.3289], ["Si", 0.4953, 0.7485, 0.3257], ["Si", 0.7549, 0.5035, 0.3259], ["Si", 0.125, 0.125, 0.286], ["Si", 0.375, 0.375, 0.286], ["Si", 0.125, 0.625, 0.286], ["Si", 0.375, 0.875, 0.286], ["Si", 0.625, 0.125, 0.286], ["Si", 0.875, 0.375, 0.286], ["Si", 0.625, 0.625, 0.286], ["Si", 0.875, 0.875, 0.286], ["Si", 0.0, 0.0, 0.2452], ["Si", 0.25, 0.25, 0.2452], ["Si", 0.0, 0.5, 0.2452], ["Si", 0.25, 0.75, 0.2452], ["Si", 0.5, 0.0, 0.2452], ["Si", 0.75, 0.25, 0.2452], ["Si", 0.5, 0.5, 0.2452], ["Si", 0.75, 0.75, 0.2452], ["Si", 0.125, 0.375, 0.2043], ["Si", 0.375, 0.125, 0.2043], ["Si", 0.125, 0.875, 0.2043], ["Si", 0.375, 0.625, 0.2043], ["Si", 0.625, 0.375, 0.2043], ["Si", 0.875, 0.125, 0.2043], ["Si", 0.625, 0.875, 0.2043], ["Si", 0.875, 0.625, 0.2043], ["Si", 0.0, 0.25, 0.1634], ["Si", 0.25, 0.0, 0.1634], ["Si", 0.0, 0.75, 0.1634], ["Si", 0.25, 0.5, 0.1634], ["Si", 0.5, 0.25, 0.1634], ["Si", 0.75, 0.0, 0.1634], ["Si", 0.5, 0.75, 0.1634], ["Si", 0.75, 0.5, 0.1634], ["Si", 0.125, 0.125, 0.1226], ["Si", 0.375, 0.375, 0.1226], ["Si", 0.125, 0.625, 0.1226], ["Si", 0.375, 0.875, 0.1226], ["Si", 0.625, 0.125, 0.1226], ["Si", 0.875, 0.375, 0.1226], ["Si", 0.625, 0.625, 0.1226], ["Si", 0.875, 0.875, 0.1226], ["Si", 0.0, 0.0009, 0.0836], ["Si", 0.2491, 0.2534, 0.0827], ["Si", 0.0005, 0.4994, 0.0813], ["Si", 0.253, 0.749, 0.0814], ["Si", 0.4991, 0.9993, 0.0806], ["Si", 0.7491, 0.2507, 0.0802], ["Si", 0.5075, 0.4912, 0.0811], ["Si", 0.7481, 0.7493, 0.0823], ["Si", 0.1241, 0.3738, 0.0402], ["Si", 0.3738, 0.1312, 0.0416], ["Si", 0.1245, 0.8776, 0.0428], ["Si", 0.3837, 0.6213, 0.0427], ["Si", 0.6293, 0.3691, 0.0343], ["Si", 0.8808, 0.1271, 0.0421], ["Si", 0.6227, 0.8702, 0.0398], ["Si", 0.8702, 0.6206, 0.0416], ["Si", 0.0226, 0.2278, 0.9992], ["Si", 0.2272, 0.0256, 0.0045], ["Si", 0.9678, 0.7792, 0.0074], ["Si", 0.2718, 0.4841, 0.0036], ["Si", 0.4672, 0.2713, 0.9961], ["Si", 0.7703, 0.9843, 0.0051], ["Si", 0.5345, 0.709, 0.0008], ["Si", 0.7474, 0.5106, 0.9947], ["O", 0.3503, 0.0354, 0.8975], ["O", 0.4311, 0.0179, 0.5203], ["O", 0.6799, 0.2732, 0.6265], ["O", 0.5586, 0.0879, 0.6276], ["B", 0.6662, 0.1498, 0.6224], ["O", 0.0917, 0.2893, 0.5796], ["Nb", 0.9996, 0.3157, 0.5325], ["O", 0.9643, 0.2921, 0.961], ["O", 0.0094, 0.8194, 0.8681], ["O", 0.7817, 0.2726, 0.9217], ["B", 0.069, 0.1456, 0.7684], ["O", 0.4736, 0.3698, 0.7821], ["O", 0.6639, 0.5744, 0.793], ["O", 0.4062, 0.4048, 0.4217], ["B", 0.7607, 0.3205, 0.8222], ["Nb", 0.3995, 0.8795, 0.9279], ["Nb", 0.1755, 0.1616, 0.6125], ["O", 0.6474, 0.793, 0.7978], ["Nb", 0.2428, 0.1897, 0.6991], ["O", 0.392, 0.4893, 0.6925], ["O", 0.8696, 0.88, 0.9909], ["O", 0.4825, 0.2162, 0.9497], ["B", 0.9324, 0.9131, 0.6888], ["O", 0.7416, 0.4194, 0.6736], ["O", 0.2837, 0.1551, 0.8217], ["B", 0.4788, 0.5221, 0.6647], ["O", 0.4064, 0.8869, 0.763], ["B", 0.027, 0.4632, 0.8789], ["O", 0.691, 0.0892, 0.8951], ["O", 0.89, 0.3776, 0.416], ["O", 0.5994, 0.6013, 0.423], ["O", 0.5018, 0.6452, 0.6568], ["B", 0.8796, 0.3564, 0.9345], ["O", 0.6339, 0.3816, 0.5265], ["O", 0.8219, 0.4625, 0.9558], ["O", 0.0616, 0.0274, 0.7821], ["O", 0.5125, 0.8655, 0.5837], ["O", 0.8231, 0.716, 0.7541], ["O", 0.4988, 0.9694, 0.83], ["O", 0.2482, 0.6673, 0.8234], ["O", 0.8418, 0.2521, 0.5358], ["B", 0.7332, 0.4269, 0.7144], ["Nb", 0.5928, 0.1036, 0.8168], ["O", 0.3459, 0.6977, 0.7048], ["O", 0.5097, 0.9955, 0.4535], ["Nb", 0.3954, 0.8201, 0.823], ["O", 0.5263, 0.1835, 0.4867], ["O", 0.2367, 0.7915, 0.9165], ["O", 0.2722, 0.38, 0.804], ["O", 0.9198, 0.8675, 0.8099], ["B", 0.7519, 0.2022, 0.8912], ["O", 0.5599, 0.9546, 0.9303], ["B", 0.6304, 0.4757, 0.5471], ["O", 0.6216, 0.39, 0.7305], ["O", 0.9522, 0.3873, 0.8979], ["O", 0.5406, 0.4319, 0.6444], ["O", 0.4586, 0.7518, 0.9609], ["Nb", 0.8409, 0.8698, 0.4889], ["Nb", 0.166, 0.2457, 0.8404], ["O", 0.0357, 0.0589, 0.5953], ["O", 0.7374, 0.0221, 0.8021], ["O", 0.7753, 0.0821, 0.6161], ["O", 0.38, 0.0848, 0.6996], ["O", 0.237, 0.8991, 0.8281], ["Nb", 0.09, 0.6292, 0.488], ["B", 0.4843, 0.0655, 0.4862], ["B", 0.441, 0.734, 0.6802], ["B", 0.9265, 0.776, 0.8398], ["O", 0.7499, 0.7771, 0.451], ["O", 0.1794, 0.7262, 0.4481], ["O", 0.8866, 0.934, 0.5463], ["B", 0.5893, 0.3573, 0.7681], ["O", 0.9549, 0.893, 0.6522], ["O", 0.4704, 0.6722, 0.8017], ["O", 0.64, 0.6142, 0.9839], ["O", 0.7619, 0.227, 0.85], ["O", 0.3692, 0.3825, 0.9868], ["B", 0.3296, 0.5767, 0.7148], ["O", 0.0248, 0.5777, 0.7811], ["O", 0.0537, 0.2416, 0.7938], ["O", 0.4323, 0.7936, 0.8759], ["O", 0.1071, 0.1118, 0.4297], ["O", 0.7712, 0.8135, 0.6051], ["O", 0.1712, 0.0679, 0.6589], ["B", 0.5954, 0.6758, 0.7975], ["Nb", 0.8906, 0.9685, 0.5991], ["Nb", 0.4879, 0.9709, 0.7255], ["O", 0.8678, 0.6692, 0.8359], ["O", 0.6271, 0.573, 0.5689], ["O", 0.3212, 0.1111, 0.5883], ["Nb", 0.0772, 0.9544, 0.8341], ["O", 0.8248, 0.4693, 0.7376], ["Nb", 0.7727, 0.8764, 0.7681], ["O", 0.3556, 0.8679, 0.4178], ["O", 0.4771, 0.8516, 0.6808], ["O", 0.7243, 0.0522, 0.9642], ["O", 0.9405, 0.9466, 0.4496], ["Nb", 0.4812, 0.0389, 0.5755], ["O", 0.9586, 0.7469, 0.5006], ["O", 0.6618, 0.9355, 0.7281], ["O", 0.2567, 0.5462, 0.7461], ["O", 0.3108, 0.9586, 0.9703], ["O", 0.0716, 0.0991, 0.8625], ["O", 0.0965, 0.164, 0.7284], ["O", 0.9937, 0.4755, 0.5201], ["O", 0.2192, 0.5538, 0.9624], ["O", 0.5278, 0.1084, 0.7655], ["Nb", 0.6448, 0.7567, 0.5754], ["O", 0.7469, 0.0348, 0.4933], ["Nb", 0.1816, 0.5399, 0.7986], ["O", 0.127, 0.1238, 0.9856], ["B", 0.6509, 0.3743, 0.6488], ["O", 0.737, 0.2522, 0.4529], ["O", 0.2269, 0.2867, 0.6523], ["O", 0.0185, 0.7245, 0.9645], ["Nb", 0.1358, 0.6665, 0.9303], ["O", 0.6124, 0.1264, 0.556], ["O", 0.0976, 0.4315, 0.8453], ["O", 0.3138, 0.2874, 0.7405], ["O", 0.2445, 0.2617, 0.4534], ["O", 0.9062, 0.9339, 0.7247], ["B", 0.658, 0.0312, 0.9305], ["B", 0.1393, 0.1959, 0.4582], ["O", 0.259, 0.2863, 0.8916], ["Nb", 0.6954, 0.1916, 0.5042], ["O", 0.0676, 0.5081, 0.4457], ["B", 0.3548, 0.3434, 0.7744], ["O", 0.0692, 0.217, 0.4917], ["O", 0.204, 0.614, 0.5231], ["O", 0.6694, 0.2931, 0.7937], ["O", 0.0518, 0.5826, 0.8909], ["Nb", 0.4006, 0.1937, 0.8988], ["O", 0.6969, 0.797, 0.5272], ["Nb", 0.8466, 0.5664, 0.7862], ["O", 0.5108, 0.2166, 0.8574], ["O", 0.8333, 0.4175, 0.8197]]}, "definitions": "The barrier for holes is the channel's valence edge less the insulator's, and that for electrons is the insulator's conduction edge less the channel's. By our own rule, the glass's valence edge passes over one filled level for every 20 anions, which in oxides usually puts it 0.2 to 0.7 eV under the highest, and with nitrogen can put it further. Its conduction edge passes over up to as many empty levels that are spread over fewer than ten atoms.", "run_times": ["r²SCAN and HSE06 on the channel's crystal in our DFT code (8 atoms): 26 s on 16 vCPUs (Intel Xeon).", "melt, quench and vibrations of the glass with PET-MAD, 6 runs (108 atoms): 1,906 to 2,306 s each on 4 vCPUs (AMD EPYC).", "r²SCAN relaxation of the glass in our DFT code, 6 runs (108 atoms): 277 to 721 s each on 16 vCPUs (AMD EPYC, Intel Xeon).", "levels of the glass in our DFT code, once with HSE06 and twice with dielectric-dependent PBE0, 6 runs (108 atoms): 418 to 646 s each on 16 vCPUs (AMD EPYC, Intel Xeon).", "melt and quench of the insulator on the channel with PET-MAD, 10 runs (224 atoms): 628 to 1,388 s each on 16 vCPUs (AMD EPYC, Intel Xeon).", "r²SCAN relaxation of the stack in our DFT code, 10 runs (224 atoms): 188 to 330 s each on 16 vCPUs (Intel Xeon)."]}